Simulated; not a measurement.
{"material": "Bi on AlSb(110)", "family": "semiconductors under one contact", "design": {"semiconductor": "AlSb", "face": "(110)", "contact": "Bi"}, "name": "Bi on AlSb(110)", "semiconductor": "AlSb", "semiconductor_face": "(110)", "contact": "Bi", "contact_structure": "arsenic type", "contact_space_group": "R-3m", "spin": "none, so any magnetic order is left out", "terminating_element": null, "segregated_element": null, "method": "Periodic cells of alternating semiconductor and contact, each with two interfaces and its own orientation of the contact, which takes the strain. The learned potential PET-MAD chose each cell's endings and arrangement. Our DFT code then relaxed all but the semiconductor's middle in r²SCAN (PAW, 480 eV). A barrier joins r²SCAN's Fermi level to the bulk's HSE06 band edges through the electrostatic potential in that middle, with spin–orbit coupling in the valence edge. It and the interface energy are means of the cell's two interfaces. The interface energy is against the bulk semiconductor and the strained contact, whose strain energy is the learned potential's, at the chemical potentials given, which are in the middle of any range that is left free, and against the pure element for any added atoms. That with no reservoir has each cell at the potentials that favour it least, of those that the two crystals allow. A relaxation has settled once its forces are under 0.12 eV/Å and the next step promises under 0.03 eV, or once they are under 0.35 eV/Å and two steps have gained under 0.03 eV.", "check_against_measurements": {"summary": "The calculated electron barriers were compared with 84 published values, for cleanly laid metals and a few silicides on 16 semiconductors, and their difference between two semiconductors under one contact was 0.42 eV off (root mean square), or 0.38 eV without two partly finished cases. Diamond, SiC, GaN and ZnO were then set aside, as their barriers had been 0.6 to 1.2 eV off in separate checks of changing the contact, and on the other eleven it was 0.30 eV off, against 0.58 eV for predicting none, with barriers that were 0.16 eV too low on average, and nearly 0.4 eV on ZnS, ZnTe and CdTe. The difference between two contacts on one III–V crystal was worse than predicting none, and so was that between two nitrides or other such compounds on Si or Ge. On Ge, counting a later comparison, six of the seven contacts that were calculated under 0.35 eV measure 0.49 to 0.60. The ordered alloys, InAs, GaSb, AlSb, AlP, BP, BAs, BeTe, CdSe, the polar faces of CdS, compound contacts on any of these but Si and Ge, hole barriers, interface energies and the effect of changing the face are unchecked.", "properties": {"electron barrier": {"bar": "missed, with an error in a change of 0.42 eV, against a bar of 0.40 and 1.50 for predicting no change, once two partly finished cases are counted", "least_change_taken_as_resolved": "0.45 eV"}}, "failed": {"a barrier's change between two contacts on one III–V crystal": "an error in a change of 0.22 eV, against a bar of 0.40 and 0.17 for predicting no change", "a barrier's change between two nitrides or other such compounds on Si or Ge": "an error in a change of 0.36 eV, against a bar of 0.40 and 0.26 for predicting no change"}}, "notes": ["every interface is clean and at 0 K; the search lets the outer 3 to 4 Å of each crystal mix, which for a reactive metal can take up most or all of the contact, as that may be only 11 Å thick", "the search is short and can miss the lowest arrangement, and the barriers have no image lowering or band bending", "the k-mesh is shifted to leave out the zone's centre, so states at a band's very edge aren't sampled; a negative barrier means that the Fermi level lies in the band, and its size is rough", "VASP supplied the band edges' small steps from the k-mesh to the true extrema, and the spin–orbit shift"], "caution": "Some of these results are doubtful; see the notes after them.", "electron_barrier_eV": 1.04, "hole_barrier_eV": 0.54, "hse06_band_gap_eV": 1.57, "interface_energy_J_per_m2": 0.63, "interface_energy_with_no_reservoir_J_per_m2": 0.66, "values_are": "means over the cells", "cells_without_a_result": 0, "barrier_standard_error_eV": 0.07, "barrier_standard_error_is": "from the 0.14 eV by which such a contact's cells usually scatter", "chemical_potentials_against_the_elements_eV": {"Al": -0.27, "Sb": -0.27, "Bi": 0.0}, "cells": [{"contact_face": "(11-23)", "contact_strains_percent": [3.7, -6.2], "area_angstrom2": 108.0, "formula": "Al47Bi40Sb48", "electron_barrier_eV": 0.95, "hole_barrier_eV": 0.62, "interface_energy_J_per_m2": 0.62, "rough_electron_barriers_at_the_semiconductors_upper_and_lower_faces_from_the_field_in_its_middle_eV": [0.89, 1.02], "k_mesh": [4, 2, 1], "largest_force_eV_per_angstrom": 0.069, "relaxation_settled": true, "thickest_mixed_layer_angstrom": 0.0, "contact_atoms": 40, "contact_atoms_over_3.6_angstrom_from_the_semiconductors": 28, "structure_from_the_learned_potential": {"lattice_angstrom": [[-4.37, 6.18, 0.0], [-13.11, -6.18, 0.0], [5.816, 1.806, 40.425]], "species": ["Bi", "Bi", "Bi", "Bi", "Bi", "Bi", "Bi", "Bi", "Bi", "Bi", "Bi", "Sb", "Sb", "Al", "Sb", "Al", "Al", "Sb", "Sb", "Al", "Al", "Sb", "Al", "Sb", "Sb", "Al", "Al", "Sb", "Al", "Sb", "Sb", "Al", "Al", "Sb", "Al", "Al", "Al", "Al", "Sb", "Sb", "Sb", "Sb", "Al", "Al", "Al", "Al", "Sb", "Sb", "Sb", "Sb", "Al", "Al", "Al", "Al", "Sb", "Sb", "Sb", "Sb", "Al", "Al", "Al", "Al", "Sb", "Sb", "Sb", "Sb", "Al", "Al", "Al", "Al", "Sb", "Sb", "Sb", "Sb", "Al", "Al", "Al", "Al", "Sb", "Sb", "Sb", "Sb", "Sb", "Al", "Sb", "Sb", "Al", "Al", "Al", "Sb", "Sb", "Al", "Al", "Al", "Sb", "Sb", "Sb", "Al", "Al", "Al", "Sb", "Al", "Sb", "Sb", "Al", "Sb", "Bi", "Bi", "Bi", "Bi", "Bi", "Bi", "Bi", "Bi", "Bi", "Bi", "Bi", "Bi", "Bi", "Bi", "Bi", "Bi", "Bi", "Bi", "Bi", "Bi", "Bi", "Bi", "Bi", "Bi", "Bi", "Bi", "Bi", "Bi", "Bi"], "cartesian_positions_angstrom": [[-3.537, 4.673, -16.544], [-6.226, 0.638, -16.478], [-8.816, -3.088, -16.198], [-12.101, -4.744, -15.721], [-6.4, 3.577, -15.57], [-9.335, -0.145, -15.683], [-14.765, -3.393, -14.571], [-4.793, -1.248, -14.455], [-12.43, -1.421, -14.338], [-7.465, -2.385, -13.566], [-4.264, 5.917, -12.315], [-10.856, -4.424, -12.248], [-6.55, 1.843, -12.262], [-13.166, 0.061, -12.076], [-2.218, 1.517, -11.943], [-4.54, 0.124, -12.031], [-8.514, 0.073, -12.0], [-10.887, 1.475, -11.92], [-13.082, -1.527, -9.891], [-10.922, -3.128, -9.908], [-6.615, 3.052, -9.897], [-4.384, -1.499, -9.876], [-15.226, -3.086, -9.769], [-8.74, -1.538, -9.844], [-4.365, 4.541, -9.717], [-6.539, -3.086, -9.776], [-13.11, -0.013, -7.667], [-10.906, -4.616, -7.674], [-4.398, -0.002, -7.658], [-2.183, 1.516, -7.629], [-6.573, 1.56, -7.665], [-17.455, 0.023, -7.62], [-8.741, -0.005, -7.642], [-10.922, 1.534, -7.623], [-10.925, 3.09, -5.463], [-6.555, 3.09, -5.463], [-2.185, 3.09, -5.463], [-10.925, -3.09, -5.463], [-13.11, -1.545, -5.463], [-8.74, -1.545, -5.463], [-4.37, -1.545, -5.463], [-4.37, 4.635, -5.463], [-4.37, 0.0, -3.278], [0.0, 0.0, -3.278], [-13.11, 0.0, -3.278], [-8.74, 0.0, -3.278], [-10.925, 1.545, -3.278], [-6.555, 1.545, -3.278], [-2.185, 1.545, -3.278], [-10.925, -4.635, -3.278], [-2.185, 3.09, -1.092], [-10.925, -3.09, -1.092], [-6.555, -3.09, -1.092], [-6.555, 3.09, -1.092], [-4.37, -1.545, -1.092], [-4.37, 4.635, -1.092], [-13.11, -1.545, -1.092], [-8.74, -1.545, -1.092], [-13.11, 0.0, 1.092], [-8.74, 0.0, 1.092], [-4.37, 0.0, 1.092], [0.0, 0.0, 1.092], [-2.185, 1.545, 1.092], [-10.925, -4.635, 1.092], [-10.925, 1.545, 1.092], [-6.555, 1.545, 1.092], [-6.555, -3.09, 3.278], [-6.555, 3.09, 3.278], [-2.185, 3.09, 3.278], [-10.925, -3.09, 3.278], [-13.11, -1.545, 3.278], [-8.74, -1.545, 3.278], [-4.37, -1.545, 3.278], [-4.37, 4.635, 3.278], [-4.37, 0.0, 5.463], [-4.37, 6.18, 5.463], [-13.11, 0.0, 5.463], [-8.74, 0.0, 5.463], [-10.925, 1.545, 5.463], [-6.555, 1.545, 5.463], [-2.185, 1.545, 5.463], [-10.925, -4.635, 5.463], [-4.418, -1.612, 7.588], [-15.266, -3.056, 7.59], [-4.349, 4.631, 7.647], [-8.745, -1.512, 7.668], [-6.553, 3.092, 7.675], [-10.99, 3.06, 7.649], [-10.897, -3.104, 7.667], [-13.076, -1.541, 7.685], [-2.184, 1.449, 9.643], [-4.404, -0.0, 9.675], [-13.059, -6.137, 9.788], [-8.736, 0.151, 9.765], [-6.538, 1.626, 9.945], [-10.992, 1.526, 9.861], [-10.865, -4.635, 9.898], [-13.144, -0.122, 9.963], [-6.581, -2.88, 11.843], [-2.396, 2.7, 11.938], [-4.288, 4.593, 11.901], [-6.513, 3.187, 12.211], [-4.307, -1.42, 11.915], [-8.797, -1.405, 11.891], [-10.846, -3.137, 12.127], [-13.25, -1.909, 12.068], [-4.092, 1.01, 13.644], [-7.158, -3.677, 14.423], [-10.235, -4.182, 14.653], [-13.793, -0.924, 14.783], [-7.679, -0.672, 14.573], [-3.676, 4.618, 14.789], [-7.154, 2.823, 15.095], [-10.214, -1.031, 16.164], [-13.198, -5.05, 16.014], [-2.968, -0.436, 16.101], [-9.991, 1.907, 17.072], [-5.697, -0.683, 17.722], [-12.906, 1.395, 18.073], [-2.844, 3.235, 17.858], [-11.87, -6.126, 18.541], [-5.907, 2.355, 18.001], [-8.804, -1.872, 18.718], [-8.517, 1.89, 19.99], [-11.624, -2.424, 19.955], [-1.545, -0.315, 19.911], [-1.82, 2.611, 20.67], [-4.693, -1.376, 20.549], [-11.674, 0.526, 20.765], [-7.461, -1.866, 22.082], [-14.563, -0.005, 21.996], [-4.644, 2.164, 21.951], [-4.745, 5.144, 22.594], [-7.769, 1.009, 23.157], [-10.537, -3.236, 22.643]]}, "structure_relaxed_in_r2scan": {"lattice_angstrom": [[-4.37, 6.18, 0.0], [-13.11, -6.18, 0.0], [5.761, 1.786, 40.382]], "species": ["Bi", "Bi", "Bi", "Bi", "Bi", "Bi", "Bi", "Bi", "Bi", "Bi", "Bi", "Sb", "Sb", "Al", "Sb", "Al", "Al", "Sb", "Sb", "Al", "Al", "Sb", "Al", "Sb", "Sb", "Al", "Al", "Sb", "Al", "Sb", "Sb", "Al", "Al", "Sb", "Al", "Al", "Al", "Al", "Sb", "Sb", "Sb", "Sb", "Al", "Al", "Al", "Al", "Sb", "Sb", "Sb", "Sb", "Al", "Al", "Al", "Al", "Sb", "Sb", "Sb", "Sb", "Al", "Al", "Al", "Al", "Sb", "Sb", "Sb", "Sb", "Al", "Al", "Al", "Al", "Sb", "Sb", "Sb", "Sb", "Al", "Al", "Al", "Al", "Sb", "Sb", "Sb", "Sb", "Sb", "Al", "Sb", "Sb", "Al", "Al", "Al", "Sb", "Sb", "Al", "Al", "Al", "Sb", "Sb", "Sb", "Al", "Al", "Al", "Sb", "Al", "Sb", "Sb", "Al", "Sb", "Bi", "Bi", "Bi", "Bi", "Bi", "Bi", "Bi", "Bi", "Bi", "Bi", "Bi", "Bi", "Bi", "Bi", "Bi", "Bi", "Bi", "Bi", "Bi", "Bi", "Bi", "Bi", "Bi", "Bi", "Bi", "Bi", "Bi", "Bi", "Bi"], "cartesian_positions_angstrom": [[-3.478, 4.678, -16.546], [-6.186, 0.665, -16.482], [-8.798, -3.041, -16.263], [-12.025, -4.794, -15.661], [-6.3, 3.587, -15.56], [-9.197, -0.085, -15.736], [-14.728, -3.434, -14.62], [-4.801, -1.281, -14.465], [-12.414, -1.501, -14.242], [-7.482, -2.366, -13.576], [-4.297, 5.909, -12.334], [-10.892, -4.427, -12.23], [-6.568, 1.854, -12.264], [-13.218, 0.042, -12.07], [-2.238, 1.522, -11.96], [-4.556, 0.121, -12.049], [-8.546, 0.11, -11.982], [-10.943, 1.48, -11.922], [-13.102, -1.526, -9.871], [-10.944, -3.128, -9.897], [-6.628, 3.051, -9.892], [-4.395, -1.491, -9.876], [-15.247, -3.092, -9.781], [-8.769, -1.526, -9.837], [-4.385, 4.544, -9.722], [-6.556, -3.067, -9.788], [-13.117, -0.011, -7.663], [-10.915, -4.618, -7.664], [-4.395, -0.0, -7.66], [-2.187, 1.52, -7.626], [-6.574, 1.562, -7.656], [-17.462, 0.017, -7.626], [-8.745, 0.007, -7.641], [-10.937, 1.544, -7.629], [-10.925, 3.09, -5.463], [-6.555, 3.09, -5.463], [-2.185, 3.09, -5.463], [-10.925, -3.09, -5.463], [-13.11, -1.545, -5.463], [-8.74, -1.545, -5.463], [-4.37, -1.545, -5.463], [-4.37, 4.635, -5.463], [-4.37, 0.0, -3.278], [0.0, 0.0, -3.278], [-13.11, 0.0, -3.278], [-8.74, 0.0, -3.278], [-10.925, 1.545, -3.278], [-6.555, 1.545, -3.278], [-2.185, 1.545, -3.278], [-10.925, -4.635, -3.278], [-2.185, 3.09, -1.092], [-10.925, -3.09, -1.092], [-6.555, -3.09, -1.092], [-6.555, 3.09, -1.092], [-4.37, -1.545, -1.092], [-4.37, 4.635, -1.092], [-13.11, -1.545, -1.092], [-8.74, -1.545, -1.092], [-13.11, 0.0, 1.092], [-8.74, 0.0, 1.092], [-4.37, 0.0, 1.092], [0.0, 0.0, 1.092], [-2.185, 1.545, 1.092], [-10.925, -4.635, 1.092], [-10.925, 1.545, 1.092], [-6.555, 1.545, 1.092], [-6.555, -3.09, 3.278], [-6.555, 3.09, 3.278], [-2.185, 3.09, 3.278], [-10.925, -3.09, 3.278], [-13.11, -1.545, 3.278], [-8.74, -1.545, 3.278], [-4.37, -1.545, 3.278], [-4.37, 4.635, 3.278], [-4.37, 0.0, 5.463], [-4.37, 6.18, 5.463], [-13.11, 0.0, 5.463], [-8.74, 0.0, 5.463], [-10.925, 1.545, 5.463], [-6.555, 1.545, 5.463], [-2.185, 1.545, 5.463], [-10.925, -4.635, 5.463], [-4.414, -1.599, 7.59], [-15.267, -3.065, 7.607], [-4.355, 4.627, 7.643], [-8.752, -1.511, 7.658], [-6.555, 3.091, 7.682], [-10.986, 3.069, 7.645], [-10.906, -3.098, 7.671], [-13.085, -1.533, 7.685], [-2.192, 1.451, 9.661], [-4.411, 0.001, 9.693], [-13.067, -6.15, 9.794], [-8.738, 0.144, 9.767], [-6.544, 1.633, 9.946], [-10.98, 1.548, 9.844], [-10.879, -4.635, 9.882], [-13.137, -0.095, 9.959], [-6.593, -2.891, 11.874], [-2.382, 2.699, 11.975], [-4.302, 4.58, 11.919], [-6.529, 3.161, 12.251], [-4.32, -1.424, 11.917], [-8.812, -1.421, 11.889], [-10.862, -3.164, 12.135], [-13.254, -1.892, 12.048], [-4.084, 1.004, 13.655], [-7.154, -3.742, 14.433], [-10.228, -4.196, 14.65], [-13.795, -0.933, 14.773], [-7.641, -0.713, 14.552], [-3.722, 4.678, 14.805], [-7.232, 2.816, 15.116], [-10.177, -0.992, 16.183], [-13.226, -5.001, 16.009], [-2.937, -0.452, 16.108], [-9.936, 1.896, 17.126], [-5.7, -0.672, 17.757], [-12.876, 1.416, 18.007], [-2.84, 3.206, 17.802], [-11.888, -6.164, 18.524], [-5.918, 2.365, 18.028], [-8.763, -1.849, 18.732], [-8.5, 1.814, 20.016], [-11.612, -2.442, 19.903], [-1.552, -0.34, 19.862], [-1.839, 2.613, 20.592], [-4.708, -1.444, 20.541], [-11.67, 0.522, 20.683], [-7.456, -1.84, 22.146], [-14.511, 0.024, 21.973], [-4.697, 2.181, 21.896], [-4.734, 5.155, 22.563], [-7.704, 1.075, 23.285], [-10.508, -3.204, 22.599]]}}, {"contact_face": "(02-21)", "contact_strains_percent": [1.9, -7.0], "area_angstrom2": 108.0, "formula": "Al56Bi42Sb56", "electron_barrier_eV": 1.06, "hole_barrier_eV": 0.51, "interface_energy_J_per_m2": 0.61, "rough_electron_barriers_at_the_semiconductors_upper_and_lower_faces_from_the_field_in_its_middle_eV": [1.0, 1.11], "k_mesh": [4, 2, 1], "largest_force_eV_per_angstrom": 0.081, "relaxation_settled": true, "thickest_mixed_layer_angstrom": 0.0, "contact_atoms": 42, "contact_atoms_over_3.6_angstrom_from_the_semiconductors": 30, "structure_from_the_learned_potential": {"lattice_angstrom": [[-8.74, 0.0, 0.0], [-4.37, -12.361, 0.0], [2.621, -1.007, 45.478]], "species": ["Bi", "Bi", "Bi", "Bi", "Bi", "Bi", "Bi", "Bi", "Bi", "Bi", "Bi", "Bi", "Al", "Al", "Sb", "Sb", "Sb", "Al", "Al", "Sb", "Sb", "Sb", "Al", "Al", "Al", "Al", "Sb", "Sb", "Al", "Sb", "Sb", "Al", "Sb", "Sb", "Al", "Al", "Sb", "Al", "Al", "Sb", "Al", "Al", "Sb", "Sb", "Al", "Al", "Al", "Al", "Sb", "Sb", "Sb", "Sb", "Al", "Al", "Al", "Al", "Sb", "Sb", "Sb", "Sb", "Al", "Al", "Al", "Al", "Sb", "Sb", "Sb", "Sb", "Al", "Al", "Al", "Al", "Sb", "Sb", "Sb", "Sb", "Al", "Al", "Al", "Al", "Sb", "Sb", "Sb", "Sb", "Al", "Al", "Al", "Al", "Sb", "Sb", "Sb", "Sb", "Sb", "Al", "Sb", "Al", "Sb", "Sb", "Al", "Al", "Sb", "Al", "Al", "Al", "Sb", "Sb", "Al", "Sb", "Al", "Sb", "Sb", "Al", "Al", "Sb", "Al", "Sb", "Sb", "Sb", "Al", "Al", "Al", "Sb", "Al", "Sb", "Bi", "Bi", "Bi", "Bi", "Bi", "Bi", "Bi", "Bi", "Bi", "Bi", "Bi", "Bi", "Bi", "Bi", "Bi", "Bi", "Bi", "Bi", "Bi", "Bi", "Bi", "Bi", "Bi", "Bi", "Bi", "Bi", "Bi", "Bi", "Bi", "Bi"], "cartesian_positions_angstrom": [[-2.464, -7.484, -19.192], [-3.483, -3.184, -18.619], [-9.73, -11.379, -19.315], [-3.866, -10.067, -18.423], [-5.265, -5.694, -18.531], [-7.506, -1.259, -18.194], [-1.423, -0.899, -16.688], [-7.248, -4.064, -16.87], [-6.703, -10.334, -16.7], [-9.238, -6.44, -16.74], [-9.558, -11.366, -16.11], [-3.045, -4.974, -15.991], [-6.333, -9.144, -14.236], [-6.623, -3.058, -14.299], [-4.083, -7.685, -14.384], [-4.49, -1.437, -14.254], [-8.895, -1.612, -14.098], [-10.706, -9.359, -14.226], [-2.366, -3.114, -14.022], [-8.612, -7.702, -14.091], [-6.47, -4.651, -12.12], [-6.594, -10.76, -12.077], [-0.061, 0.059, -12.001], [-4.317, -6.32, -12.081], [-4.394, -0.002, -12.003], [-8.717, -6.093, -11.976], [-10.941, -10.826, -11.997], [-2.228, -4.669, -11.877], [-6.507, -3.101, -9.904], [-8.707, -1.557, -9.862], [-8.743, -7.715, -9.84], [-6.58, -9.29, -9.834], [-4.408, -7.74, -9.826], [-4.339, -1.53, -9.815], [-10.946, -9.247, -9.828], [-2.168, -3.077, -9.757], [-6.556, -4.614, -7.68], [-8.727, -0.013, -7.66], [-8.73, -6.181, -7.647], [-6.548, -10.829, -7.648], [-4.388, -6.179, -7.65], [-4.375, 0.011, -7.632], [-10.924, -10.807, -7.652], [-2.183, -4.655, -7.616], [-6.555, -3.09, -5.463], [-2.185, -3.09, -5.463], [-6.555, -9.27, -5.463], [-10.925, -9.27, -5.463], [-8.74, -7.725, -5.463], [-4.37, -7.725, -5.463], [-4.37, -1.545, -5.463], [-8.74, -1.545, -5.463], [-4.37, 0.0, -3.278], [0.0, 0.0, -3.278], [-4.37, -6.18, -3.278], [-8.74, -6.18, -3.278], [-6.555, -4.635, -3.278], [-2.185, -4.635, -3.278], [-6.555, -10.816, -3.278], [-10.925, -10.816, -3.278], [-6.555, -9.27, -1.092], [-10.925, -9.27, -1.092], [-2.185, -3.09, -1.092], [-6.555, -3.09, -1.092], [-4.37, -1.545, -1.092], [-8.74, -1.545, -1.092], [-4.37, -7.725, -1.092], [-8.74, -7.725, -1.092], [-4.37, -6.18, 1.092], [-8.74, -6.18, 1.092], [0.0, 0.0, 1.092], [-4.37, 0.0, 1.092], [-6.555, -10.816, 1.092], [-10.925, -10.816, 1.092], [-2.185, -4.635, 1.092], [-6.555, -4.635, 1.092], [-2.185, -3.09, 3.278], [-6.555, -3.09, 3.278], [-10.925, -9.27, 3.278], [-6.555, -9.27, 3.278], [-4.37, -7.725, 3.278], [-8.74, -7.725, 3.278], [-8.74, -1.545, 3.278], [-4.37, -1.545, 3.278], [0.0, 0.0, 5.463], [-4.37, 0.0, 5.463], [-8.74, -6.18, 5.463], [-4.37, -6.18, 5.463], [-2.185, -4.635, 5.463], [-6.555, -4.635, 5.463], [-10.925, -10.816, 5.463], [-6.555, -10.816, 5.463], [-4.361, -1.571, 7.627], [-10.938, -9.259, 7.624], [-8.735, -7.726, 7.638], [-6.564, -3.072, 7.636], [-4.38, -7.703, 7.657], [-8.755, -1.551, 7.668], [-2.183, -3.113, 7.665], [-6.553, -9.291, 7.673], [-10.938, -10.9, 9.73], [-8.713, -6.11, 9.764], [-4.382, -6.121, 9.823], [-4.387, -0.076, 9.83], [-6.585, -10.884, 9.847], [-6.55, -4.549, 9.868], [-8.766, -0.051, 9.893], [-2.169, -4.588, 9.913], [-10.905, -9.195, 11.736], [-4.425, -7.818, 11.865], [-8.685, -7.762, 11.832], [-6.57, -9.401, 12.063], [-2.162, -3.015, 12.117], [-4.399, -1.568, 12.09], [-6.626, -3.1, 12.14], [-8.727, -1.442, 12.234], [-10.782, -10.638, 13.934], [-2.312, -4.748, 14.162], [-4.435, -6.382, 14.071], [-8.571, -12.162, 14.09], [-8.994, -6.406, 14.075], [-6.711, -4.933, 14.157], [-4.36, -12.009, 14.311], [-6.542, -10.507, 14.494], [-10.144, -8.439, 15.822], [-4.249, -7.618, 16.568], [-5.082, -1.054, 16.467], [-6.242, -3.864, 16.86], [-3.107, -4.833, 17.12], [-7.962, 0.105, 17.005], [-7.467, -6.768, 18.424], [-8.84, -2.599, 18.001], [-6.157, -10.98, 18.466], [-3.366, -1.205, 18.967], [-10.12, -5.51, 19.601], [-9.029, -9.412, 18.557], [-10.178, -12.267, 20.38], [-11.379, -8.222, 20.235], [-4.52, -4.376, 20.569], [-7.294, -2.573, 20.665], [-4.792, -11.028, 21.165], [-6.187, -6.902, 21.186], [-1.15, -1.509, 22.083], [-7.28, -9.871, 22.509], [-8.572, -5.494, 22.632], [-3.293, -4.064, 23.311], [-8.889, -12.471, 23.131], [-10.153, -8.116, 23.101], [-5.963, -2.92, 24.533], [-11.374, -11.097, 24.364], [-4.015, -6.878, 24.23], [-7.296, -5.548, 25.414], [-8.751, -1.245, 24.872], [-5.988, -9.658, 25.215]]}, "structure_relaxed_in_r2scan": {"lattice_angstrom": [[-8.74, 0.0, 0.0], [-4.37, -12.361, 0.0], [2.709, -0.948, 45.519]], "species": ["Bi", "Bi", "Bi", "Bi", "Bi", "Bi", "Bi", "Bi", "Bi", "Bi", "Bi", "Bi", "Al", "Al", "Sb", "Sb", "Sb", "Al", "Al", "Sb", "Sb", "Sb", "Al", "Al", "Al", "Al", "Sb", "Sb", "Al", "Sb", "Sb", "Al", "Sb", "Sb", "Al", "Al", "Sb", "Al", "Al", "Sb", "Al", "Al", "Sb", "Sb", "Al", "Al", "Al", "Al", "Sb", "Sb", "Sb", "Sb", "Al", "Al", "Al", "Al", "Sb", "Sb", "Sb", "Sb", "Al", "Al", "Al", "Al", "Sb", "Sb", "Sb", "Sb", "Al", "Al", "Al", "Al", "Sb", "Sb", "Sb", "Sb", "Al", "Al", "Al", "Al", "Sb", "Sb", "Sb", "Sb", "Al", "Al", "Al", "Al", "Sb", "Sb", "Sb", "Sb", "Sb", "Al", "Sb", "Al", "Sb", "Sb", "Al", "Al", "Sb", "Al", "Al", "Al", "Sb", "Sb", "Al", "Sb", "Al", "Sb", "Sb", "Al", "Al", "Sb", "Al", "Sb", "Sb", "Sb", "Al", "Al", "Al", "Sb", "Al", "Sb", "Bi", "Bi", "Bi", "Bi", "Bi", "Bi", "Bi", "Bi", "Bi", "Bi", "Bi", "Bi", "Bi", "Bi", "Bi", "Bi", "Bi", "Bi", "Bi", "Bi", "Bi", "Bi", "Bi", "Bi", "Bi", "Bi", "Bi", "Bi", "Bi", "Bi"], "cartesian_positions_angstrom": [[-2.295, -7.471, -19.035], [-3.5, -3.147, -18.677], [-9.719, -11.329, -19.176], [-3.822, -10.09, -18.468], [-5.276, -5.657, -18.605], [-7.564, -1.201, -18.281], [-1.464, -0.928, -16.68], [-7.232, -3.98, -16.929], [-6.697, -10.342, -16.73], [-9.219, -6.388, -16.692], [-9.527, -11.32, -16.053], [-3.072, -4.952, -16.039], [-6.349, -9.183, -14.242], [-6.583, -3.057, -14.338], [-4.131, -7.69, -14.38], [-4.456, -1.436, -14.245], [-8.864, -1.612, -14.119], [-10.768, -9.359, -14.172], [-2.326, -3.136, -14.057], [-8.645, -7.762, -14.09], [-6.48, -4.657, -12.144], [-6.594, -10.766, -12.062], [-0.066, 0.042, -11.999], [-4.322, -6.323, -12.081], [-4.392, -0.003, -11.997], [-8.729, -6.107, -11.996], [-10.946, -10.846, -11.966], [-2.236, -4.67, -11.892], [-6.521, -3.111, -9.915], [-8.723, -1.565, -9.854], [-8.737, -7.712, -9.839], [-6.57, -9.282, -9.834], [-4.398, -7.736, -9.818], [-4.352, -1.547, -9.818], [-10.937, -9.247, -9.822], [-2.178, -3.093, -9.765], [-6.557, -4.617, -7.679], [-8.729, -0.01, -7.66], [-8.73, -6.181, -7.646], [-6.554, -10.828, -7.649], [-4.384, -6.178, -7.648], [-4.376, 0.003, -7.641], [-10.925, -10.809, -7.647], [-2.185, -4.655, -7.611], [-6.555, -3.09, -5.463], [-2.185, -3.09, -5.463], [-6.555, -9.27, -5.463], [-10.925, -9.27, -5.463], [-8.74, -7.725, -5.463], [-4.37, -7.725, -5.463], [-4.37, -1.545, -5.463], [-8.74, -1.545, -5.463], [-4.37, 0.0, -3.278], [0.0, 0.0, -3.278], [-4.37, -6.18, -3.278], [-8.74, -6.18, -3.278], [-6.555, -4.635, -3.278], [-2.185, -4.635, -3.278], [-6.555, -10.816, -3.278], [-10.925, -10.816, -3.278], [-6.555, -9.27, -1.092], [-10.925, -9.27, -1.092], [-2.185, -3.09, -1.092], [-6.555, -3.09, -1.092], [-4.37, -1.545, -1.092], [-8.74, -1.545, -1.092], [-4.37, -7.725, -1.092], [-8.74, -7.725, -1.092], [-4.37, -6.18, 1.092], [-8.74, -6.18, 1.092], [0.0, 0.0, 1.092], [-4.37, 0.0, 1.092], [-6.555, -10.816, 1.092], [-10.925, -10.816, 1.092], [-2.185, -4.635, 1.092], [-6.555, -4.635, 1.092], [-2.185, -3.09, 3.278], [-6.555, -3.09, 3.278], [-10.925, -9.27, 3.278], [-6.555, -9.27, 3.278], [-4.37, -7.725, 3.278], [-8.74, -7.725, 3.278], [-8.74, -1.545, 3.278], [-4.37, -1.545, 3.278], [0.0, 0.0, 5.463], [-4.37, 0.0, 5.463], [-8.74, -6.18, 5.463], [-4.37, -6.18, 5.463], [-2.185, -4.635, 5.463], [-6.555, -4.635, 5.463], [-10.925, -10.816, 5.463], [-6.555, -10.816, 5.463], [-4.367, -1.57, 7.627], [-10.936, -9.26, 7.624], [-8.737, -7.724, 7.639], [-6.563, -3.079, 7.643], [-4.38, -7.705, 7.654], [-8.751, -1.55, 7.668], [-2.182, -3.104, 7.662], [-6.554, -9.287, 7.668], [-10.939, -10.891, 9.736], [-8.719, -6.115, 9.776], [-4.382, -6.128, 9.826], [-4.386, -0.07, 9.827], [-6.579, -10.885, 9.833], [-6.555, -4.557, 9.875], [-8.76, -0.052, 9.898], [-2.172, -4.587, 9.906], [-10.907, -9.217, 11.775], [-4.425, -7.818, 11.87], [-8.693, -7.772, 11.839], [-6.57, -9.404, 12.05], [-2.158, -3.013, 12.118], [-4.393, -1.56, 12.079], [-6.62, -3.088, 12.146], [-8.724, -1.431, 12.245], [-10.764, -10.667, 13.98], [-2.307, -4.751, 14.174], [-4.431, -6.382, 14.086], [-8.54, -12.179, 14.1], [-8.977, -6.39, 14.072], [-6.7, -4.918, 14.166], [-4.366, -12.026, 14.37], [-6.539, -10.48, 14.491], [-10.135, -8.437, 15.826], [-4.264, -7.663, 16.547], [-5.086, -1.112, 16.448], [-6.288, -3.89, 16.903], [-3.136, -4.87, 17.118], [-7.947, 0.165, 17.068], [-7.445, -6.9, 18.385], [-8.842, -2.551, 18.045], [-6.224, -11.041, 18.472], [-3.423, -1.259, 18.967], [-10.053, -5.523, 19.503], [-9.123, -9.459, 18.566], [-10.186, -12.286, 20.404], [-11.485, -8.123, 20.198], [-4.518, -4.425, 20.519], [-7.307, -2.596, 20.729], [-4.811, -11.027, 21.149], [-6.279, -6.89, 21.2], [-1.171, -1.486, 22.195], [-7.278, -9.835, 22.514], [-8.638, -5.398, 22.615], [-3.247, -4.052, 23.231], [-8.859, -12.512, 23.11], [-10.24, -8.074, 23.0], [-5.932, -2.874, 24.493], [-11.249, -11.029, 24.38], [-4.041, -6.828, 24.264], [-7.319, -5.547, 25.34], [-8.683, -1.219, 24.925], [-5.852, -9.598, 25.155]]}}, {"contact_face": "(11-23)", "contact_strains_percent": [3.7, -6.2], "area_angstrom2": 108.0, "formula": "Al47Bi41Sb49", "electron_barrier_eV": 1.06, "hole_barrier_eV": 0.51, "interface_energy_J_per_m2": 0.66, "k_mesh": [4, 2, 1], "largest_force_eV_per_angstrom": 0.087, "relaxation_settled": true, "thickest_mixed_layer_angstrom": 3.6, "contact_atoms": 41, "contact_atoms_over_3.6_angstrom_from_the_semiconductors": 25, "structure_from_the_learned_potential": {"lattice_angstrom": [[4.37, 6.18, 0.0], [-13.11, 6.18, 0.0], [-2.676, -1.051, 41.253]], "species": ["Bi", "Bi", "Bi", "Bi", "Sb", "Bi", "Bi", "Bi", "Bi", "Bi", "Bi", "Bi", "Sb", "Sb", "Al", "Sb", "Al", "Sb", "Al", "Sb", "Al", "Al", "Al", "Sb", "Sb", "Sb", "Al", "Sb", "Al", "Sb", "Sb", "Al", "Al", "Al", "Sb", "Al", "Al", "Al", "Al", "Sb", "Sb", "Sb", "Sb", "Al", "Al", "Al", "Al", "Sb", "Sb", "Sb", "Sb", "Al", "Al", "Al", "Al", "Sb", "Sb", "Sb", "Sb", "Al", "Al", "Al", "Al", "Sb", "Sb", "Sb", "Sb", "Al", "Al", "Al", "Al", "Sb", "Sb", "Sb", "Sb", "Al", "Al", "Al", "Al", "Sb", "Sb", "Sb", "Sb", "Al", "Sb", "Sb", "Al", "Sb", "Al", "Sb", "Al", "Al", "Sb", "Sb", "Al", "Al", "Sb", "Al", "Sb", "Al", "Al", "Sb", "Sb", "Sb", "Al", "Sb", "Al", "Bi", "Bi", "Bi", "Bi", "Bi", "Bi", "Bi", "Bi", "Bi", "Bi", "Bi", "Bi", "Bi", "Bi", "Bi", "Bi", "Bi", "Bi", "Bi", "Bi", "Bi", "Bi", "Bi", "Bi", "Bi", "Bi", "Bi", "Bi", "Bi", "Bi"], "cartesian_positions_angstrom": [[-5.875, 3.338, -20.69], [4.013, 5.475, -17.012], [-6.785, 7.339, -17.539], [-3.722, 2.872, -16.628], [-10.682, 5.251, -15.98], [-4.484, 7.076, -15.56], [-1.115, 2.014, -15.343], [-10.268, 9.67, -14.251], [0.054, 4.725, -14.337], [-4.719, 4.455, -14.068], [-7.68, 3.877, -13.876], [-8.789, 12.204, -12.332], [-6.557, 7.961, -12.295], [-10.63, 7.622, -12.083], [-0.011, 6.387, -12.04], [-2.257, 1.809, -12.17], [-8.348, 6.016, -12.005], [-2.33, 7.834, -12.014], [-4.538, 6.319, -11.851], [0.007, 4.671, -9.935], [-10.916, 9.245, -9.918], [-6.518, 9.198, -9.939], [-2.178, 3.112, -9.848], [-8.75, 4.64, -9.755], [-4.386, 4.631, -9.792], [-8.707, 10.766, -9.755], [-2.216, 9.273, -9.753], [-10.933, 7.756, -7.681], [0.023, 6.154, -7.675], [-6.553, 7.751, -7.671], [-2.184, 1.559, -7.663], [-0.002, 0.032, -7.625], [-8.744, 6.215, -7.618], [-4.386, 6.191, -7.623], [-2.169, 7.685, -7.623], [-6.555, 9.27, -5.463], [-6.555, 3.09, -5.463], [-10.925, 9.27, -5.463], [-2.185, 3.09, -5.463], [-8.74, 4.635, -5.463], [-4.37, 4.635, -5.463], [-8.74, 10.816, -5.463], [0.0, 4.635, -5.463], [-8.74, 6.18, -3.278], [-4.37, 6.18, -3.278], [0.0, 0.0, -3.278], [0.0, 6.18, -3.278], [-6.555, 7.725, -3.278], [-2.185, 7.725, -3.278], [-10.925, 7.725, -3.278], [-2.185, 1.545, -3.278], [-6.555, 9.27, -1.092], [-6.555, 3.09, -1.092], [-10.925, 9.27, -1.092], [-2.185, 3.09, -1.092], [-8.74, 4.635, -1.092], [-4.37, 4.635, -1.092], [-8.74, 10.816, -1.092], [0.0, 4.635, -1.092], [-8.74, 6.18, 1.092], [-4.37, 6.18, 1.092], [0.0, 0.0, 1.092], [0.0, 6.18, 1.092], [-6.555, 7.725, 1.092], [-2.185, 7.725, 1.092], [-10.925, 7.725, 1.092], [-2.185, 1.545, 1.092], [-6.555, 9.27, 3.278], [-6.555, 3.09, 3.278], [2.185, 3.09, 3.278], [-2.185, 3.09, 3.278], [-8.74, 4.635, 3.278], [-4.37, 4.635, 3.278], [-8.74, 10.816, 3.278], [0.0, 4.635, 3.278], [-8.74, 6.18, 5.463], [-4.37, 6.18, 5.463], [0.0, 0.0, 5.463], [0.0, 6.18, 5.463], [-6.555, 7.725, 5.463], [-2.185, 7.725, 5.463], [-10.925, 7.725, 5.463], [-2.185, 1.545, 5.463], [-6.596, 9.35, 7.573], [-4.319, 4.62, 7.623], [-8.709, 4.605, 7.612], [2.169, 3.094, 7.628], [-8.794, 10.868, 7.702], [-2.14, 9.26, 7.646], [-0.011, 4.654, 7.693], [-2.155, 3.049, 7.702], [-4.368, 6.269, 9.709], [-6.549, 7.768, 9.692], [-10.928, 7.621, 9.73], [-8.68, 6.189, 9.759], [4.337, 6.184, 9.954], [-2.147, 7.75, 9.851], [-0.009, 6.18, 9.903], [-2.213, 1.598, 10.019], [-6.408, 9.064, 12.002], [-10.837, 9.125, 11.856], [-4.532, 4.97, 12.008], [-8.636, 10.609, 12.03], [-8.726, 4.624, 11.918], [-6.505, 3.179, 12.005], [0.04, 4.48, 12.034], [-2.399, 3.262, 12.196], [-5.558, 7.155, 13.906], [-10.586, 8.004, 14.454], [0.812, 5.486, 14.716], [-1.901, 7.654, 14.183], [-3.312, 2.309, 14.688], [-8.333, 5.987, 14.524], [-9.24, 10.709, 15.021], [-0.72, 1.805, 16.646], [-3.609, 5.478, 16.783], [-6.353, 10.209, 16.498], [-11.073, 6.915, 17.69], [-0.758, 4.738, 17.672], [-0.491, 8.448, 18.507], [-7.517, 6.285, 18.237], [-10.36, 10.174, 18.335], [-1.923, 0.754, 19.183], [-4.903, 5.218, 19.534], [-7.451, 9.211, 19.144], [-3.157, 8.482, 16.833], [-12.198, 6.489, 20.625], [-1.476, 4.244, 20.656], [-1.3, 7.308, 21.234], [-9.121, 5.348, 20.695], [-11.657, 9.488, 21.088], [-8.314, 8.958, 22.759], [1.8, 7.275, 23.046], [-5.494, 5.164, 23.267], [-5.332, 8.253, 23.327], [-8.433, 13.142, 24.321], [-2.521, 4.973, 24.158]]}, "structure_relaxed_in_r2scan": {"lattice_angstrom": [[4.37, 6.18, 0.0], [-13.11, 6.18, 0.0], [-2.719, -1.056, 41.231]], "species": ["Bi", "Bi", "Bi", "Bi", "Sb", "Bi", "Bi", "Bi", "Bi", "Bi", "Bi", "Bi", "Sb", "Sb", "Al", "Sb", "Al", "Sb", "Al", "Sb", "Al", "Al", "Al", "Sb", "Sb", "Sb", "Al", "Sb", "Al", "Sb", "Sb", "Al", "Al", "Al", "Sb", "Al", "Al", "Al", "Al", "Sb", "Sb", "Sb", "Sb", "Al", "Al", "Al", "Al", "Sb", "Sb", "Sb", "Sb", "Al", "Al", "Al", "Al", "Sb", "Sb", "Sb", "Sb", "Al", "Al", "Al", "Al", "Sb", "Sb", "Sb", "Sb", "Al", "Al", "Al", "Al", "Sb", "Sb", "Sb", "Sb", "Al", "Al", "Al", "Al", "Sb", "Sb", "Sb", "Sb", "Al", "Sb", "Sb", "Al", "Sb", "Al", "Sb", "Al", "Al", "Sb", "Sb", "Al", "Al", "Sb", "Al", "Sb", "Al", "Al", "Sb", "Sb", "Sb", "Al", "Sb", "Al", "Bi", "Bi", "Bi", "Bi", "Bi", "Bi", "Bi", "Bi", "Bi", "Bi", "Bi", "Bi", "Bi", "Bi", "Bi", "Bi", "Bi", "Bi", "Bi", "Bi", "Bi", "Bi", "Bi", "Bi", "Bi", "Bi", "Bi", "Bi", "Bi", "Bi"], "cartesian_positions_angstrom": [[-5.86, 3.259, -20.692], [4.007, 5.466, -17.095], [-6.729, 7.354, -17.489], [-3.67, 2.876, -16.612], [-10.695, 5.223, -15.974], [-4.446, 7.039, -15.531], [-1.057, 1.93, -15.406], [-10.353, 9.686, -14.237], [-0.068, 4.731, -14.313], [-4.718, 4.425, -14.033], [-7.693, 3.854, -13.852], [-8.813, 12.202, -12.384], [-6.549, 7.953, -12.308], [-10.672, 7.624, -12.082], [0.028, 6.42, -12.042], [-2.245, 1.862, -12.181], [-8.37, 6.018, -12.01], [-2.328, 7.844, -12.003], [-4.524, 6.299, -11.853], [0.009, 4.687, -9.932], [-10.92, 9.251, -9.92], [-6.527, 9.196, -9.942], [-2.173, 3.117, -9.843], [-8.761, 4.641, -9.749], [-4.39, 4.628, -9.775], [-8.712, 10.782, -9.794], [-2.221, 9.28, -9.741], [-10.935, 7.757, -7.672], [0.029, 6.158, -7.674], [-6.563, 7.75, -7.666], [-2.178, 1.563, -7.659], [0.0, 0.022, -7.639], [-8.747, 6.21, -7.617], [-4.39, 6.193, -7.62], [-2.171, 7.687, -7.614], [-6.555, 9.27, -5.463], [-6.555, 3.09, -5.463], [-10.925, 9.27, -5.463], [-2.185, 3.09, -5.463], [-8.74, 4.635, -5.463], [-4.37, 4.635, -5.463], [-8.74, 10.816, -5.463], [0.0, 4.635, -5.463], [-8.74, 6.18, -3.278], [-4.37, 6.18, -3.278], [0.0, 0.0, -3.278], [0.0, 6.18, -3.278], [-6.555, 7.725, -3.278], [-2.185, 7.725, -3.278], [-10.925, 7.725, -3.278], [-2.185, 1.545, -3.278], [-6.555, 9.27, -1.092], [-6.555, 3.09, -1.092], [-10.925, 9.27, -1.092], [-2.185, 3.09, -1.092], [-8.74, 4.635, -1.092], [-4.37, 4.635, -1.092], [-8.74, 10.816, -1.092], [0.0, 4.635, -1.092], [-8.74, 6.18, 1.092], [-4.37, 6.18, 1.092], [0.0, 0.0, 1.092], [0.0, 6.18, 1.092], [-6.555, 7.725, 1.092], [-2.185, 7.725, 1.092], [-10.925, 7.725, 1.092], [-2.185, 1.545, 1.092], [-6.555, 9.27, 3.278], [-6.555, 3.09, 3.278], [2.185, 3.09, 3.278], [-2.185, 3.09, 3.278], [-8.74, 4.635, 3.278], [-4.37, 4.635, 3.278], [-8.74, 10.816, 3.278], [0.0, 4.635, 3.278], [-8.74, 6.18, 5.463], [-4.37, 6.18, 5.463], [0.0, 0.0, 5.463], [0.0, 6.18, 5.463], [-6.555, 7.725, 5.463], [-2.185, 7.725, 5.463], [-10.925, 7.725, 5.463], [-2.185, 1.545, 5.463], [-6.594, 9.346, 7.582], [-4.332, 4.616, 7.616], [-8.718, 4.612, 7.614], [2.163, 3.106, 7.625], [-8.792, 10.867, 7.686], [-2.15, 9.266, 7.642], [-0.009, 4.656, 7.689], [-2.165, 3.049, 7.708], [-4.368, 6.27, 9.695], [-6.554, 7.761, 9.68], [-10.937, 7.655, 9.722], [-8.714, 6.202, 9.748], [4.347, 6.182, 9.94], [-2.15, 7.761, 9.843], [0.008, 6.183, 9.911], [-2.216, 1.606, 10.012], [-6.441, 9.059, 11.997], [-10.839, 9.127, 11.898], [-4.524, 4.967, 11.976], [-8.646, 10.629, 12.01], [-8.768, 4.63, 11.896], [-6.536, 3.209, 11.992], [0.04, 4.486, 12.033], [-2.392, 3.242, 12.234], [-5.554, 7.127, 13.883], [-10.618, 7.988, 14.428], [0.758, 5.468, 14.742], [-1.976, 7.703, 14.203], [-3.349, 2.291, 14.715], [-8.359, 5.927, 14.502], [-9.356, 10.725, 14.965], [-0.694, 1.815, 16.723], [-3.59, 5.609, 16.8], [-6.328, 10.099, 16.44], [-11.028, 6.841, 17.686], [-0.75, 4.75, 17.757], [-0.457, 8.405, 18.536], [-7.565, 6.206, 18.328], [-10.295, 10.129, 18.232], [-1.888, 0.688, 19.262], [-4.869, 5.166, 19.509], [-7.399, 9.173, 19.112], [-3.202, 8.659, 16.884], [-12.082, 6.437, 20.576], [-1.464, 4.208, 20.713], [-1.308, 7.305, 21.266], [-9.024, 5.236, 20.823], [-11.571, 9.484, 21.024], [-8.332, 8.965, 22.724], [1.844, 7.277, 23.032], [-5.532, 5.182, 23.245], [-5.351, 8.228, 23.336], [-8.426, 13.123, 24.334], [-2.56, 5.006, 24.188]]}}, {"contact_face": "(11-23)", "contact_strains_percent": [3.7, -6.2], "area_angstrom2": 108.0, "formula": "Al54Bi42Sb56", "electron_barrier_eV": 1.07, "hole_barrier_eV": 0.5, "interface_energy_J_per_m2": 0.63, "rough_electron_barriers_at_the_semiconductors_upper_and_lower_faces_from_the_field_in_its_middle_eV": [1.25, 0.89], "k_mesh": [4, 2, 1], "largest_force_eV_per_angstrom": 0.05, "relaxation_settled": true, "thickest_mixed_layer_angstrom": 0.0, "contact_atoms": 42, "contact_atoms_over_3.6_angstrom_from_the_semiconductors": 28, "structure_from_the_learned_potential": {"lattice_angstrom": [[4.37, 6.18, 0.0], [-13.11, 6.18, 0.0], [-2.978, 4.485, 45.509]], "species": ["Bi", "Bi", "Bi", "Bi", "Bi", "Bi", "Bi", "Bi", "Bi", "Bi", "Bi", "Bi", "Bi", "Al", "Sb", "Sb", "Sb", "Sb", "Al", "Al", "Al", "Sb", "Al", "Al", "Sb", "Sb", "Sb", "Sb", "Sb", "Sb", "Sb", "Al", "Al", "Al", "Al", "Al", "Al", "Sb", "Sb", "Al", "Sb", "Al", "Sb", "Al", "Al", "Al", "Al", "Sb", "Sb", "Sb", "Sb", "Al", "Al", "Al", "Al", "Sb", "Sb", "Sb", "Sb", "Al", "Al", "Al", "Al", "Sb", "Sb", "Sb", "Sb", "Al", "Al", "Al", "Al", "Sb", "Sb", "Sb", "Sb", "Al", "Al", "Al", "Al", "Sb", "Sb", "Sb", "Sb", "Al", "Al", "Al", "Al", "Sb", "Sb", "Sb", "Sb", "Sb", "Al", "Sb", "Al", "Sb", "Sb", "Al", "Al", "Al", "Sb", "Al", "Sb", "Al", "Sb", "Al", "Sb", "Al", "Sb", "Al", "Sb", "Sb", "Al", "Sb", "Al", "Al", "Al", "Sb", "Al", "Sb", "Al", "Sb", "Sb", "Bi", "Bi", "Bi", "Bi", "Bi", "Bi", "Bi", "Bi", "Bi", "Bi", "Bi", "Bi", "Bi", "Bi", "Bi", "Bi", "Bi", "Bi", "Bi", "Bi", "Bi", "Bi", "Bi", "Bi", "Bi", "Bi", "Bi", "Bi", "Bi"], "cartesian_positions_angstrom": [[-6.334, 6.355, -20.676], [-10.546, 8.134, -19.441], [-1.225, 4.361, -18.644], [-4.246, 7.697, -18.765], [-7.661, 9.969, -19.134], [-0.914, 1.556, -17.332], [-7.949, 5.917, -16.889], [-5.12, 4.502, -17.33], [0.394, 6.182, -16.725], [-11.113, 7.416, -16.456], [-1.992, 8.024, -16.413], [-2.259, 2.943, -14.446], [-6.634, 9.076, -14.655], [-10.823, 9.262, -14.36], [-4.457, 4.884, -14.243], [-8.811, 11.035, -14.521], [-8.614, 4.619, -14.269], [0.113, 4.671, -14.157], [-6.411, 3.102, -13.972], [-8.692, 12.248, -12.135], [-8.789, 6.203, -12.076], [-10.952, 7.739, -12.118], [-4.358, 6.248, -11.962], [-0.002, 6.153, -11.935], [-2.147, 1.453, -11.896], [-2.151, 7.712, -11.869], [-6.583, 7.741, -12.001], [-8.755, 10.819, -9.868], [-8.737, 4.658, -9.879], [0.03, 4.584, -9.798], [-4.362, 4.647, -9.824], [-10.901, 9.213, -9.871], [-2.18, 3.1, -9.785], [-6.566, 9.317, -9.818], [-2.182, 9.307, -9.749], [-8.744, 6.176, -7.655], [-8.735, 12.35, -7.66], [-2.183, 1.529, -7.637], [-10.92, 7.718, -7.658], [-4.371, 6.193, -7.632], [-6.557, 7.729, -7.667], [0.004, 6.17, -7.639], [-2.178, 7.717, -7.621], [-6.555, 9.27, -5.463], [-6.555, 3.09, -5.463], [-10.925, 9.27, -5.463], [-2.185, 3.09, -5.463], [-8.74, 4.635, -5.463], [-4.37, 4.635, -5.463], [-8.74, 10.816, -5.463], [0.0, 4.635, -5.463], [-8.74, 6.18, -3.278], [-4.37, 6.18, -3.278], [0.0, 0.0, -3.278], [0.0, 6.18, -3.278], [-6.555, 7.725, -3.278], [-2.185, 7.725, -3.278], [-10.925, 7.725, -3.278], [-2.185, 1.545, -3.278], [-6.555, 9.27, -1.092], [-6.555, 3.09, -1.092], [-10.925, 9.27, -1.092], [-2.185, 3.09, -1.092], [-8.74, 4.635, -1.092], [-4.37, 4.635, -1.092], [-8.74, 10.816, -1.092], [0.0, 4.635, -1.092], [-8.74, 6.18, 1.092], [-4.37, 6.18, 1.092], [0.0, 0.0, 1.092], [0.0, 6.18, 1.092], [-6.555, 7.725, 1.092], [-2.185, 7.725, 1.092], [-10.925, 7.725, 1.092], [-2.185, 1.545, 1.092], [-6.555, 9.27, 3.278], [-6.555, 3.09, 3.278], [2.185, 3.09, 3.278], [-2.185, 3.09, 3.278], [-8.74, 4.635, 3.278], [-4.37, 4.635, 3.278], [-8.74, 10.816, 3.278], [0.0, 4.635, 3.278], [-8.74, 6.18, 5.463], [-4.37, 6.18, 5.463], [0.0, 0.0, 5.463], [0.0, 6.18, 5.463], [-6.555, 7.725, 5.463], [-2.185, 7.725, 5.463], [-10.925, 7.725, 5.463], [-2.185, 1.545, 5.463], [-4.379, 4.636, 7.649], [-2.183, 3.104, 7.639], [-8.752, 4.624, 7.635], [-10.927, 9.259, 7.655], [0.011, 4.641, 7.647], [-8.749, 10.816, 7.658], [-2.194, 9.267, 7.644], [-6.572, 9.26, 7.662], [-4.407, 6.187, 9.83], [-2.169, 1.577, 9.835], [0.022, 6.207, 9.815], [-10.934, 7.705, 9.842], [-8.75, 6.151, 9.825], [-2.193, 7.704, 9.816], [-8.755, 12.345, 9.859], [-6.59, 7.73, 9.861], [-2.178, 3.166, 11.99], [-4.407, 4.651, 12.018], [2.18, 3.103, 12.002], [-8.779, 4.579, 11.983], [0.028, 4.674, 12.012], [-2.204, 9.271, 11.977], [-8.743, 10.798, 12.06], [-6.582, 9.176, 12.132], [-8.662, 6.113, 14.158], [-4.509, 6.155, 14.248], [-2.2, 1.867, 14.288], [0.14, 6.36, 14.08], [-10.944, 7.598, 14.1], [-13.285, 6.29, 14.173], [-2.232, 7.615, 14.1], [-6.609, 7.805, 14.427], [-4.019, 4.449, 16.422], [-8.348, 10.486, 16.287], [-9.133, 4.479, 16.373], [0.74, 5.313, 16.625], [-2.197, 8.987, 16.691], [2.199, 2.578, 16.79], [-1.083, 0.797, 17.456], [-8.303, 6.874, 18.026], [-5.294, 6.2, 18.668], [-1.607, 5.87, 18.499], [0.384, 7.731, 19.984], [-3.996, 8.942, 19.924], [-8.677, 11.026, 19.36], [-9.973, 5.538, 20.187], [-1.05, 3.232, 19.961], [-5.534, 4.054, 20.888], [1.641, 4.004, 21.13], [-2.683, 4.592, 22.279], [-6.352, 6.934, 23.085], [3.026, 1.555, 22.387], [-7.657, 9.614, 22.499], [0.424, 6.322, 22.714], [-3.421, 7.628, 22.655], [-1.765, 9.0, 25.049], [-5.146, 11.597, 24.654], [3.203, 7.396, 23.537], [1.142, 2.813, 26.103], [-3.072, 4.73, 25.501], [-7.135, 6.748, 25.996]]}, "structure_relaxed_in_r2scan": {"lattice_angstrom": [[4.37, 6.18, 0.0], [-13.11, 6.18, 0.0], [-2.521, 4.245, 45.452]], "species": ["Bi", "Bi", "Bi", "Bi", "Bi", "Bi", "Bi", "Bi", "Bi", "Bi", "Bi", "Bi", "Bi", "Al", "Sb", "Sb", "Sb", "Sb", "Al", "Al", "Al", "Sb", "Al", "Al", "Sb", "Sb", "Sb", "Sb", "Sb", "Sb", "Sb", "Al", "Al", "Al", "Al", "Al", "Al", "Sb", "Sb", "Al", "Sb", "Al", "Sb", "Al", "Al", "Al", "Al", "Sb", "Sb", "Sb", "Sb", "Al", "Al", "Al", "Al", "Sb", "Sb", "Sb", "Sb", "Al", "Al", "Al", "Al", "Sb", "Sb", "Sb", "Sb", "Al", "Al", "Al", "Al", "Sb", "Sb", "Sb", "Sb", "Al", "Al", "Al", "Al", "Sb", "Sb", "Sb", "Sb", "Al", "Al", "Al", "Al", "Sb", "Sb", "Sb", "Sb", "Sb", "Al", "Sb", "Al", "Sb", "Sb", "Al", "Al", "Al", "Sb", "Al", "Sb", "Al", "Sb", "Al", "Sb", "Al", "Sb", "Al", "Sb", "Sb", "Al", "Sb", "Al", "Al", "Al", "Sb", "Al", "Sb", "Al", "Sb", "Sb", "Bi", "Bi", "Bi", "Bi", "Bi", "Bi", "Bi", "Bi", "Bi", "Bi", "Bi", "Bi", "Bi", "Bi", "Bi", "Bi", "Bi", "Bi", "Bi", "Bi", "Bi", "Bi", "Bi", "Bi", "Bi", "Bi", "Bi", "Bi", "Bi"], "cartesian_positions_angstrom": [[-6.715, 6.574, -20.913], [-10.616, 8.113, -19.544], [-1.342, 4.112, -18.305], [-4.613, 7.449, -18.802], [-7.737, 10.063, -19.212], [-0.746, 1.346, -17.008], [-7.885, 5.783, -16.925], [-5.211, 4.158, -17.517], [0.324, 6.052, -16.618], [-10.875, 7.496, -16.523], [-2.134, 7.816, -16.344], [-2.324, 2.953, -14.465], [-6.6, 9.044, -14.653], [-10.772, 9.289, -14.361], [-4.44, 5.026, -14.331], [-8.759, 11.065, -14.507], [-8.571, 4.561, -14.269], [0.096, 4.588, -14.073], [-6.3, 3.125, -14.043], [-8.668, 12.288, -12.134], [-8.738, 6.198, -12.094], [-10.9, 7.748, -12.129], [-4.319, 6.229, -11.985], [0.011, 6.174, -11.918], [-2.135, 1.472, -11.909], [-2.126, 7.747, -11.906], [-6.538, 7.742, -11.993], [-8.737, 10.842, -9.868], [-8.715, 4.657, -9.88], [0.039, 4.591, -9.789], [-4.344, 4.664, -9.816], [-10.882, 9.231, -9.881], [-2.173, 3.103, -9.792], [-6.554, 9.324, -9.827], [-2.153, 9.302, -9.77], [-8.732, 6.179, -7.66], [-8.726, 12.357, -7.657], [-2.175, 1.537, -7.635], [-10.91, 7.727, -7.663], [-4.356, 6.195, -7.631], [-6.545, 7.736, -7.666], [0.013, 6.174, -7.634], [-2.168, 7.728, -7.625], [-6.555, 9.27, -5.463], [-6.555, 3.09, -5.463], [-10.925, 9.27, -5.463], [-2.185, 3.09, -5.463], [-8.74, 4.635, -5.463], [-4.37, 4.635, -5.463], [-8.74, 10.816, -5.463], [0.0, 4.635, -5.463], [-8.74, 6.18, -3.278], [-4.37, 6.18, -3.278], [0.0, 0.0, -3.278], [0.0, 6.18, -3.278], [-6.555, 7.725, -3.278], [-2.185, 7.725, -3.278], [-10.925, 7.725, -3.278], [-2.185, 1.545, -3.278], [-6.555, 9.27, -1.092], [-6.555, 3.09, -1.092], [-10.925, 9.27, -1.092], [-2.185, 3.09, -1.092], [-8.74, 4.635, -1.092], [-4.37, 4.635, -1.092], [-8.74, 10.816, -1.092], [0.0, 4.635, -1.092], [-8.74, 6.18, 1.092], [-4.37, 6.18, 1.092], [0.0, 0.0, 1.092], [0.0, 6.18, 1.092], [-6.555, 7.725, 1.092], [-2.185, 7.725, 1.092], [-10.925, 7.725, 1.092], [-2.185, 1.545, 1.092], [-6.555, 9.27, 3.278], [-6.555, 3.09, 3.278], [2.185, 3.09, 3.278], [-2.185, 3.09, 3.278], [-8.74, 4.635, 3.278], [-4.37, 4.635, 3.278], [-8.74, 10.816, 3.278], [0.0, 4.635, 3.278], [-8.74, 6.18, 5.463], [-4.37, 6.18, 5.463], [0.0, 0.0, 5.463], [0.0, 6.18, 5.463], [-6.555, 7.725, 5.463], [-2.185, 7.725, 5.463], [-10.925, 7.725, 5.463], [-2.185, 1.545, 5.463], [-4.402, 4.646, 7.646], [-2.208, 3.11, 7.629], [-8.776, 4.645, 7.645], [-10.95, 9.268, 7.662], [-0.018, 4.644, 7.632], [-8.77, 10.83, 7.669], [-2.22, 9.282, 7.64], [-6.592, 9.274, 7.66], [-4.451, 6.212, 9.82], [-2.214, 1.58, 9.806], [-0.032, 6.228, 9.784], [-10.975, 7.733, 9.864], [-8.79, 6.185, 9.837], [-2.244, 7.734, 9.813], [-8.792, 12.36, 9.884], [-6.627, 7.763, 9.866], [-2.262, 3.183, 11.94], [-4.476, 4.679, 11.995], [2.111, 3.131, 12.039], [-8.845, 4.641, 12.011], [-0.055, 4.686, 11.949], [-2.28, 9.31, 11.975], [-8.806, 10.827, 12.106], [-6.634, 9.214, 12.142], [-8.725, 6.205, 14.184], [-4.611, 6.172, 14.23], [-2.272, 1.883, 14.227], [0.039, 6.423, 13.964], [-11.039, 7.65, 14.171], [-13.362, 6.284, 14.261], [-2.338, 7.652, 14.084], [-6.666, 7.88, 14.454], [-4.169, 4.452, 16.397], [-8.419, 10.484, 16.441], [-9.192, 4.604, 16.408], [0.579, 5.25, 16.453], [-2.355, 9.015, 16.69], [2.172, 2.615, 16.885], [-1.546, 0.969, 17.404], [-8.292, 6.887, 18.188], [-5.247, 6.346, 18.577], [-1.57, 5.986, 18.478], [0.521, 7.928, 19.641], [-3.702, 8.987, 20.209], [-8.794, 11.561, 19.355], [-9.864, 5.366, 20.295], [-0.787, 3.446, 19.919], [-5.371, 4.27, 20.824], [2.064, 3.959, 20.958], [-2.498, 4.368, 22.273], [-6.164, 6.787, 23.049], [3.014, 1.06, 22.723], [-7.806, 9.237, 22.296], [0.854, 6.419, 22.278], [-3.176, 7.429, 22.806], [-1.563, 8.746, 25.197], [-4.999, 11.044, 24.587], [3.556, 7.49, 23.324], [1.53, 2.361, 26.116], [-2.701, 4.672, 25.542], [-6.951, 6.153, 25.892]]}}], "notes_on_the_results": {"notes": ["in 1 of its 4 cells the two crystals have mixed, so the interface isn't abrupt: the barrier there is that of the mixed layer found, and not of the contact's own crystal and face, and the interface energy includes the heat of that reaction, as far as this thin cell and short search let it go", "in cell 4 the thin contact has sheared, changed its structure or lost its order, as most atoms in its middle have left its crystal's sites, and the interface energy includes what that gained"]}, "run_times": ["structure search with the learned potential PET-MAD, 4 runs (135 to 154 atoms): 429 to 668 s each on 16 vCPUs (AMD EPYC, Intel Xeon).", "r²SCAN relaxation in our DFT code, 4 runs (135 to 154 atoms): 148 to 417 s each on 16 vCPUs (AMD EPYC, Intel Xeon).", "r²SCAN single point in our DFT code (135 atoms): 653 s on 16 vCPUs (AMD EPYC).", "r²SCAN single point in our DFT code, 2 runs (152 to 154 atoms): 93 to 98 s each on 60 vCPUs (AMD EPYC).", "r²SCAN single point in our DFT code (137 atoms): 161 s on 16 vCPUs (AMD EPYC)."]}